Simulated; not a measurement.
{"formula": "C9H19AlN2", "space_group": "Pmmn", "property": "electric field gradients and quadrupole couplings", "method": {"name": "r²SCAN+rVV10", "program": "dft", "known_error": "In our tests on 74 crystals, 83 quadrupole couplings of various elements lay typically 10% from the measured ones, and within 25% four times in five, though small ones can be far off."}, "notes": ["The gradients are for atoms at rest. Vzz is the tensor's principal value of largest size. A coupling is the size of eQVzz/h, for the isotope's tabulated quadrupole moment Q (Stone, IAEA, INDC(NDS)-0833, 2021). A site's number counts its element's sites in the structure's order.", "Our tests had no ²H, and no ¹⁴N in a molecule. Where water or a CH₃, NH₃ or NH₄ group turns, a measured coupling is an average, and can be far smaller.", "The remaining notes are on the crystal's structure and ground state.", "In a crystal of molecules, the gap in r²SCAN+rVV10 was typically 35 to 45% narrower than by G₀W₀ in our tests."], "caution": "Some of these results are doubtful; see the notes after them.", "structure": {"origin_choice": 2, "cell": {"a": 7.3, "b": 9.036, "c": 7.87}, "sites": [["N", "4e", 0.25, 0.0939, 0.1377], ["H", "2a", 0.25, 0.25, 0.7531], ["H", "4e", 0.25, 0.0072, 0.7242], ["H", "4e", 0.25, 0.5491, 0.3466], ["H", "4f", 0.6022, 0.25, 0.3739], ["H", "8g", 0.0256, 0.1533, 0.5266], ["H", "8g", 0.1296, 0.5924, 0.8825], ["H", "8g", 0.1284, 0.6182, 0.1703], ["Al", "2a", 0.25, 0.25, 0.2997], ["C", "2a", 0.25, 0.25, 0.8904], ["C", "4e", 0.25, 0.1109, 0.9698], ["C", "4e", 0.25, 0.5234, 0.8579], ["C", "4e", 0.25, 0.5553, 0.2082], ["C", "4f", 0.0279, 0.25, 0.4423]], "relaxed_in": "r²SCAN+rVV10", "starting_structure": "a measured one from the Crystallography Open Database"}, "values": {"sites": {"N": {"Vzz_1e21_V_per_m2": 5.68, "asymmetry": 0.1, "isotope": "14N", "quadrupole_coupling_size_MHz": 2.81, "highest_NQR_line_MHz": 2.18}, "H1": {"Vzz_1e21_V_per_m2": 2.94, "asymmetry": 0.16, "isotope": "2H", "quadrupole_coupling_size_MHz": 0.203, "highest_NQR_line_MHz": 0.16}, "H2": {"Vzz_1e21_V_per_m2": 2.83, "asymmetry": 0.04, "isotope": "2H", "quadrupole_coupling_size_MHz": 0.196, "highest_NQR_line_MHz": 0.149}, "H3": {"Vzz_1e21_V_per_m2": 2.75, "asymmetry": 0.08, "isotope": "2H", "quadrupole_coupling_size_MHz": 0.19, "highest_NQR_line_MHz": 0.146}, "H4": {"Vzz_1e21_V_per_m2": 2.95, "asymmetry": 0.06, "isotope": "2H", "quadrupole_coupling_size_MHz": 0.204, "highest_NQR_line_MHz": 0.156}, "H5": {"Vzz_1e21_V_per_m2": 2.89, "asymmetry": 0.06, "isotope": "2H", "quadrupole_coupling_size_MHz": 0.2, "highest_NQR_line_MHz": 0.153}, "H6": {"Vzz_1e21_V_per_m2": 2.75, "asymmetry": 0.03, "isotope": "2H", "quadrupole_coupling_size_MHz": 0.19, "highest_NQR_line_MHz": 0.144}, "H7": {"Vzz_1e21_V_per_m2": 2.69, "asymmetry": 0.06, "isotope": "2H", "quadrupole_coupling_size_MHz": 0.186, "highest_NQR_line_MHz": 0.142}, "Al": {"Vzz_1e21_V_per_m2": 4.54, "asymmetry": 0.58, "Vzz_axis": "along b", "isotope": "27Al", "quadrupole_coupling_size_MHz": 16.1, "highest_NQR_line_MHz": 4.56}, "C1": {"Vzz_1e21_V_per_m2": 0.17, "asymmetry": 1.0}, "C2": {"Vzz_1e21_V_per_m2": 3.63, "asymmetry": 0.55}, "C3": {"Vzz_1e21_V_per_m2": 0.65, "asymmetry": 0.7}, "C4": {"Vzz_1e21_V_per_m2": 2.49, "asymmetry": 0.08}, "C5": {"Vzz_1e21_V_per_m2": -2.31, "asymmetry": 0.13}}}, "ground_state": {"method": "r²SCAN+rVV10", "program": "dft", "energy_above_hull_meV_per_atom": 139, "magnetic_order": "none"}, "notes_on_the_results": {"notes": ["By Löwdin's projections, Al's p orbital along the axis of Vzz holds 0.31 electrons, and the two across it 0.48 each on average. These counts move charge from anions to cations, so they compare only between sites with like neighbours, and to about 0.03 electron. In our tests an imbalance of under 0.2 electron followed the gradient poorly.", "Where the asymmetry is near 1, Vzz's sign and axis say little.", "The remaining notes are on the crystal's structure and ground state.", "Its volume ends 9% smaller than in the measured structure from which it began. The calculation leaves out thermal and zero-point expansion."]}, "run_times": {"this_property": ["r²SCAN+rVV10 single point with electric field gradients (62 atoms, 80 k-points): 16 s on 16 vCPUs (AMD EPYC).", "r²SCAN+rVV10 single point (62 atoms, 80 k-points): 21 s on 16 vCPUs (AMD EPYC).", "Together these used 9.9 vCPU-minutes."]}}